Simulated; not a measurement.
{"formula": "BaYMg2", "space_group": "P4/mmm", "property": "optical response and colour of a metal", "method": {"name": "r²SCAN", "program": "dft", "known_error": "In our tests on 21 metals, its reflectance near 633 nm missed the measured one by 4 percentage points in the median, but by 19 to 28 in copper, TiN and AuAl₂, and in an earlier test by 38 in VN."}, "notes": ["The spectrum is that of independent particles, without local fields or spin–orbit coupling. The free electrons' damping isn't calculated, but taken as 0.1 eV. The transitions between bands are smeared by 0.1 eV, and their lifetimes, which would smooth peaks and dips, are left out.", "A reflectance is a flat surface's at normal incidence, and the colour is that of its mirror reflection in daylight. They and ε are means over polarisations. The film is free-standing and has that mean ε, and the sunlight is AM1.5G. The sphere is far smaller than the wavelength, and a value for a range is a mean over photon energy. The dip is the lowest clear local minimum from 390 to 750 nm, and its place is only rough.", "These are the figures of the magnetic order that is given, and can change much with that order. The plasma energy and colour can be far off if the moments are false.", "The lowest plasmon is taken as the first energy at which ε₁ rises through zero with an ε₂ under 2, or under 5 if that zero is sharp. The strongest peak of energy loss can lie far higher. Over 8 eV ε₁ often grazes zero, so the plasmon can be many eV wide, and another zero could have counted. Its energy hasn't been tested against measurement."], "caution": "The crystal's structure or ground state is in some doubt; see the notes after the results.", "values": {"unscreened_plasma_energy_of_free_electrons_eV": 3.22, "least_unscreened_plasma_energy_over_polarisations_eV": 2.57, "polarisation_of_plasmon_and_onset": "across c", "lowest_plasmon_eV": 9.5, "interband_onset_eV": null, "reflectance_percent": {"450 nm": 56, "550 nm": 48, "633 nm": 50, "650 nm": 51}, "permittivity_at_633_nm": {"ε1": -2.8, "ε2": 11}, "dip_in_reflectance": {"wavelength_nm": 580, "reflectance_percent": 47}, "interband_ε2": {"0.5 eV": 56, "0.75 eV": 41, "1 eV": 25, "1.25 eV": 18, "1.5 eV": 15, "2 eV": 11, "3 eV": 7.1, "5 eV": 3.8}, "plasmonic_quality_−ε1/ε2_at_633_nm": 0.25, "colour_CIELAB": {"L*": 75, "a*": 2, "b*": -7, "C*": 7}, "sunlight_absorbed_by_an_opaque_piece_percent": 43, "daylight_through_a_10_nm_film_percent": 35, "width_of_hyperbolic_range_eV": 0.0, "absorption_of_a_small_sphere_in_water_um2_per_um3": {"400 to 700 nm": 25, "700 to 1350 nm": 8.3}, "mean_interband_ε2_from_800_to_2500_nm": 29}, "structure": {"cell": {"a": 3.996, "c": 8.478}, "sites": [["Ba", "1a", 0, 0, 0], ["Y", "1b", 0, 0, 0.5], ["Mg", "2h", 0.5, 0.5, 0.2976]], "relaxed_in": "r²SCAN", "starting_structure": "a calculated one from the Alexandria database"}, "ground_state": {"method": "r²SCAN", "program": "dft", "energy_above_hull_meV_per_atom": 44, "magnetic_order": "ferromagnetic", "kind_of_order_is_decided_in_this_method": false}, "notes_on_the_results": {"notes": ["The free electrons' plasma energy is 3.22 eV (3.5 across c and 2.6 along c). The plasmon is given for light polarised across c, where the crystal conducts best. With the transitions between bands, the lowest plasmon lies at 9.50 eV, where that polarisation's ε₁ rises through zero and ε₂, with the free electrons' part, is 0.23.", "Up to 8 eV, the mean ε₂ of the transitions between bands has local peaks of 14 at 2.4 eV and 1.3 at 7.4 eV. For light polarised across c, the ε₂ of the transitions between bands is already over 1 at 0.3 eV, the lowest energy that is looked at, so no onset is given. A clear window, in which it stays under 1 just above the plasmon, is looked for only where the plasmon lies under 5 eV.", "At 633 nm, by axis, ε is −4.9 + 12i across c and 1.4 + 9.6i along c. Depending on the polarisation, it reflects 55% across c and 39% along c, a contrast of 16 points.", "The absorption of a small sphere of it in water has no strong, clear peak between 0.5 and 5 eV, but rises to 124 μm² per μm³ by 5 eV. The sphere's plasmon needs ε₁ near −3.5 and a small ε₂.", "From 1.86 eV to 2.40 eV, ε₁ is negative for one polarisation and positive for another, and that is the widest of several such stretches. But to count as hyperbolic it has to be larger in size than ε₂ in both, and no such range is 0.05 eV wide. Within that stretch it comes nearest at 2.07 eV, where ε is −3.5 + 11i across c and 3.5 + 11i along c.", "The remaining notes are on the crystal's structure and ground state.", "The magnetic order is undecided, since a rougher run with opposed spins, which are slight within the atomic spheres, ended near or below parallel spins and wasn't followed up. DFT often gives a metal weak moments that the real one lacks, so this one's may not be real."]}, "run_times": {"this_property": ["r²SCAN single point with independent-particle optics (4 atoms, 1,568 k-points, 784-point k-mesh for the optics, 69 bands, k·p interpolation between the k-points, spin-polarised): 86 s on 4 vCPUs (AMD EPYC)."]}}